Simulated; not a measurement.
{"formula": "Ni4BP", "space_group": "P4/mmm", "property": "electric field gradients and quadrupole couplings", "method": {"name": "r²SCAN", "program": "our DFT code", "known_error": "In our tests on 74 crystals, 83 quadrupole couplings of various elements lay typically 10% from the measured ones, and within 25% four times in five, though small ones can be far off."}, "notes": ["The gradients are for atoms at rest. Vzz is the tensor's principal value of largest size. A coupling is the size of eQVzz/h, for the isotope's tabulated quadrupole moment Q (Stone, IAEA, INDC(NDS)-0833, 2021).", "The gradient at Ni is less sure than the known error says. In our repeats of gradients over 0.3 × 10²¹ V/m² that passed our other checks, our DFT code's and VASP's sizes differed by over a quarter at 17 of 48 sites of Ni and 12 of 44 of Ir, against 4% of all others."], "caution": "Some of these results are doubtful; see the notes after them.", "structure": {"cell": {"a": 3.5, "c": 5.144}, "sites": [["Ni", "4i", 0, 0.5, 0.2339], ["B", "1a", 0, 0, 0], ["P", "1d", 0.5, 0.5, 0.5]], "relaxed_in": "r²SCAN", "starting_structure": "a calculated one from the Alexandria database"}, "values": {"sites": {"Ni": {"Vzz_1e21_V_per_m2": -1.93, "asymmetry": 0.86, "isotope": "61Ni", "quadrupole_coupling_size_MHz": 7.55, "highest_NQR_line_MHz": 4.22}, "B": {"Vzz_1e21_V_per_m2": -0.19, "asymmetry": 0.0, "Vzz_axis": "along c", "isotope": "11B", "quadrupole_coupling_size_MHz": 0.19, "highest_NQR_line_MHz": 0.095}, "P": {"Vzz_1e21_V_per_m2": -0.37, "asymmetry": 0.0}}}, "ground_state": {"method": "r²SCAN", "program": "our DFT code", "energy_above_hull_meV_per_atom": 58, "magnetic_order": "none"}, "notes_on_the_results": {"notes": ["By Löwdin's projections, B's p orbital along the axis of Vzz holds 1.00 electrons, and the two across it 0.95 each on average. These counts move charge from anions to cations, so they compare only between sites with like neighbours, and to about 0.03 electron. In our tests an imbalance of under 0.2 electron followed the gradient poorly.", "At Ni and P, a coarser mesh of k-points may change the gradient by up to a quarter, or by 0.04 × 10²¹ V/m² where it is small.", "Where the asymmetry is near 1, Vzz's sign and axis say little."]}, "run_times": {"this_property": ["Our DFT code, r²SCAN single point with electric field gradients (6 atoms, 6,358 k-points): 11 s on 16 vCPUs (AMD EPYC).", "Our DFT code, r²SCAN single point with electric field gradients (6 atoms, 2,916 k-points): 20 s on 4 vCPUs (AMD EPYC).", "Our DFT code, r²SCAN single point (6 atoms, 1,372 k-points): 14 s on 4 vCPUs (AMD EPYC).", "Together these used 5.2 vCPU-minutes."]}}